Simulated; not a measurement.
{"material": "amorphous Ta₀.₉Hf₀.₁O₂.₄₅ on Si₃Ge", "family": "amorphous insulators on silicon, germanium and other cubic channels", "design": {"channel": "Si3Ge", "host": "Ta", "guest": "Hf", "share": 0.1, "nitrogen": 0}, "what": "one periodic stack of amorphous Ta₀.₉Hf₀.₁O₂.₄₅ and Si₃Ge(001), with two interfaces", "formula": "Hf3Ta28Ge24O92Si64", "method": "A stack is periodic, with two abrupt interfaces on Si₃Ge(001), and has no native oxide, interlayer, hydrogen or fixed charge. The insulator has just enough extra anions to take the electrons of the faces' cut bonds. The channel is an unstrained, ordered cell of eight atoms, and not a random alloy. The insulator was melted and quenched between the faces by the learned potential PET-MAD, with every mass set to 25 u, under restraints that keep the channel whole, its back bonds free of anions, the anions apart and the film unpolarised. Then r²SCAN relaxed it for up to about eight steps at one k-point, with the channel's inner planes held, and lined up the two sides by the potentials at their atoms. The insulator's edges are medians over 6 cells of the glass alone, which PET-MAD quenched and r²SCAN relaxed. They are from PBE0 with 1/ε∞ of exact exchange, in one snapshot of PET-MAD's zero-point and 300 K vibrations. The channel's edges are HSE06's at r²SCAN's lattice, with the valence edge raised as spin–orbit coupling raises r²SCAN's. The code is our DFT code, but for the channel's lattice and spin–orbit shift and the glass's ε∞, which are VASP's.", "check_against_measurements": {"summary": "This method failed its check, against internal photoemission from one group on 12 channels and photoemission from seven groups on silicon. Between channels, a change in the insulator's conduction edge over the channel's valence edge was 0.68 eV off (root mean square), where 0.5 was allowed and predicting no change gives 0.70. A change of insulator was 0.69 eV off for electrons, against 0.64, and 0.87 for holes, against 0.92. Without silica, both were about twice as far off as predicting no change. Against internal photoemission, the conduction edges of insulators other than silica lay 0.5 eV too low on silicon, on average, and 0.5 eV too high on germanium. Barriers for holes were 0.7 eV too high on average, and Al₂O₃'s and HfO₂'s on silicon 0.9 to 2.3 eV too high. Nine of the alloy channels weren't compared, SiGe among them. The channel's gap, which the barrier for electrons subtracts, is unchecked, as are the density, the permittivity and the bonds.", "properties": {}}, "caveats": ["The potential feels no long-range field, and it sets where the ions near the interface end up, and so the interface's dipole. Melting eight pairs again in r²SCAN moved their mean barriers by up to 0.7 eV, and the standard errors leave that out.", "A stack has a gap if r²SCAN gives it over 0.3 eV at its one k-point. The others are averaged in, and the mean is unsound if they are the majority.", "By our own rule, a cell is partly crystallised if its cations' strongest Bragg peak is over half a perfect crystal's. Glassy ones have 0.15 to 0.4 of it, and some lie between.", "The hybrid's gaps of these glasses can miss those of real films by about 2 eV either way. Silica's is 9.9 eV against a measured 8.9 (Afanas'ev and Stesmans, 2000)."], "against_photoemission": "This very pair wasn't compared. In the check's Ta₂O₅ on Si, the barrier for holes is 0.53 eV above one group's measured value. This design may miss by another amount.", "this_stack": {"electron_barrier_ev": 0.505, "hole_barrier_ev": 4.199, "r2scan_gap_at_one_k_point_ev": 0.605}, "mean_of_all_stacks": {"electron_barrier_ev": 0.896, "hole_barrier_ev": 3.814, "percent_with_a_gap": 100.0}, "partly_crystallised": false, "strongest_bragg_peak_of_the_cations": 0.227, "mean_atom_of_the_channel_faces": {"bonds_to_insulator_anions": 2.062, "bonds_to_insulator_cations": 0.0, "bonds_along_the_face": 0.0, "share_with_under_four_bonds": 0.0}, "largest_force_left_ev_angstrom": 0.206, "quench_ps": 13.8, "structure_from_learned_potential": {"lattice_angstrom": [[10.99, 0.0, 0.0], [0.0, 10.99, 0.0], [0.0, 0.0, 32.51]], "sites_fractional": [["Si", 0.0254, 0.0323, 0.4248], ["Si", 0.2325, 0.2368, 0.4283], ["Si", 0.9698, 0.4814, 0.4204], ["Si", 0.2654, 0.7718, 0.4257], ["Si", 0.4633, 0.9829, 0.4207], ["Si", 0.7706, 0.273, 0.423], ["Si", 0.5159, 0.5288, 0.4228], ["Si", 0.7262, 0.7264, 0.4195], ["Ge", 0.1221, 0.3725, 0.3833], ["Si", 0.3662, 0.1317, 0.3812], ["Ge", 0.1206, 0.8763, 0.3836], ["Si", 0.373, 0.633, 0.3818], ["Ge", 0.6181, 0.3739, 0.383], ["Si", 0.8803, 0.1324, 0.382], ["Ge", 0.6178, 0.8774, 0.3819], ["Si", 0.8715, 0.6252, 0.3785], ["Si", 0.0016, 0.2507, 0.3379], ["Ge", 0.2474, 0.0002, 0.3382], ["Si", 0.9993, 0.7511, 0.339], ["Ge", 0.25, 0.501, 0.34], ["Si", 0.4974, 0.2488, 0.3392], ["Ge", 0.7524, 0.0029, 0.34], ["Si", 0.4978, 0.7503, 0.3378], ["Ge", 0.7458, 0.4973, 0.3374], ["Si", 0.1236, 0.1264, 0.2958], ["Si", 0.3764, 0.3736, 0.2958], ["Si", 0.1236, 0.6264, 0.2958], ["Si", 0.3764, 0.8736, 0.2958], ["Si", 0.6236, 0.1264, 0.2958], ["Si", 0.8764, 0.3736, 0.2958], ["Si", 0.6236, 0.6264, 0.2958], ["Si", 0.8764, 0.8736, 0.2958], ["Si", 0.9986, 0.0014, 0.2545], ["Si", 0.2514, 0.2486, 0.2545], ["Si", 0.9986, 0.5014, 0.2545], ["Si", 0.2514, 0.7486, 0.2545], ["Si", 0.4986, 0.0014, 0.2545], ["Si", 0.7514, 0.2486, 0.2545], ["Si", 0.4986, 0.5014, 0.2545], ["Si", 0.7514, 0.7486, 0.2545], ["Ge", 0.1236, 0.3736, 0.2122], ["Si", 0.3764, 0.1264, 0.2122], ["Ge", 0.1236, 0.8736, 0.2122], ["Si", 0.3764, 0.6264, 0.2122], ["Ge", 0.6236, 0.3736, 0.2122], ["Si", 0.8764, 0.1264, 0.2122], ["Ge", 0.6236, 0.8736, 0.2122], ["Si", 0.8764, 0.6264, 0.2122], ["Si", 0.9986, 0.2486, 0.169], ["Ge", 0.2514, 0.0014, 0.169], ["Si", 0.9986, 0.7486, 0.169], ["Ge", 0.2514, 0.5014, 0.169], ["Si", 0.4986, 0.2486, 0.169], ["Ge", 0.7514, 0.0014, 0.169], ["Si", 0.4986, 0.7486, 0.169], ["Ge", 0.7514, 0.5014, 0.169], ["Si", 0.1236, 0.1264, 0.1268], ["Si", 0.3764, 0.3736, 0.1268], ["Si", 0.1236, 0.6264, 0.1268], ["Si", 0.3764, 0.8736, 0.1268], ["Si", 0.6236, 0.1264, 0.1268], ["Si", 0.8764, 0.3736, 0.1268], ["Si", 0.6236, 0.6264, 0.1268], ["Si", 0.8764, 0.8736, 0.1268], ["Si", 0.002, 0.9991, 0.0848], ["Si", 0.2577, 0.2476, 0.084], ["Si", 0.9982, 0.5028, 0.0848], ["Si", 0.2505, 0.7516, 0.0834], ["Si", 0.4965, 0.0055, 0.0815], ["Si", 0.7515, 0.2485, 0.0864], ["Si", 0.5015, 0.4975, 0.0849], ["Si", 0.7522, 0.746, 0.0855], ["Ge", 0.1216, 0.3698, 0.0451], ["Si", 0.3886, 0.1469, 0.0349], ["Ge", 0.122, 0.8733, 0.039], ["Si", 0.3813, 0.6293, 0.0428], ["Ge", 0.6069, 0.3463, 0.0434], ["Si", 0.8819, 0.1316, 0.0447], ["Ge", 0.619, 0.8622, 0.043], ["Si", 0.8792, 0.6283, 0.0411], ["Si", 0.024, 0.23, 0.0005], ["Ge", 0.2373, 0.0229, 0.9966], ["Si", 0.9643, 0.781, 0.996], ["Ge", 0.25, 0.4993, 0.0033], ["Si", 0.4242, 0.2766, 0.9706], ["Ge", 0.7593, 0.9912, 0.0067], ["Si", 0.535, 0.7062, 0.998], ["Ge", 0.7433, 0.4853, 0.0046], ["O", 0.6902, 0.8833, 0.9022], ["O", 0.1514, 0.0802, 0.6778], ["O", 0.5208, 0.9641, 0.7828], ["Ta", 0.8692, 0.0072, 0.7912], ["Hf", 0.3505, 0.0525, 0.8996], ["Ta", 0.4204, 0.1827, 0.5912], ["O", 0.9798, 0.7596, 0.5196], ["O", 0.9139, 0.2874, 0.8434], ["Ta", 0.6978, 0.0548, 0.905], ["O", 0.0242, 0.5486, 0.4601], ["O", 0.7122, 0.4181, 0.7981], ["O", 0.4264, 0.6656, 0.8622], ["Ta", 0.0287, 0.5045, 0.5913], ["Ta", 0.6247, 0.4383, 0.9156], ["O", 0.8177, 0.1727, 0.7751], ["O", 0.5684, 0.2284, 0.8165], ["O", 0.8679, 0.3806, 0.4345], ["Ta", 0.9263, 0.419, 0.6952], ["O", 0.795, 0.3829, 0.727], ["O", 0.0005, 0.7259, 0.9516], ["O", 0.1165, 0.1289, 0.9826], ["O", 0.294, 0.9558, 0.8392], ["O", 0.3428, 0.1059, 0.7767], ["O", 0.1687, 0.8458, 0.7943], ["Ta", 0.3834, 0.402, 0.5101], ["O", 0.5305, 0.0993, 0.5555], ["O", 0.899, 0.4724, 0.6377], ["Ta", 0.1175, 0.919, 0.8475], ["Ta", 0.3477, 0.9256, 0.783], ["Ta", 0.9041, 0.3316, 0.9097], ["O", 0.3487, 0.4259, 0.8038], ["O", 0.9644, 0.9763, 0.4674], ["O", 0.5573, 0.3219, 0.9538], ["O", 0.2894, 0.9669, 0.9491], ["O", 0.6268, 0.6243, 0.4328], ["O", 0.8715, 0.7808, 0.6353], ["Ta", 0.5126, 0.4714, 0.6142], ["Ta", 0.7983, 0.6273, 0.6398], ["Ta", 0.5531, 0.7715, 0.896], ["O", 0.8677, 0.8868, 0.9846], ["O", 0.6867, 0.0556, 0.9632], ["O", 0.6326, 0.6551, 0.7543], ["Ta", 0.1159, 0.2136, 0.846], ["O", 0.5464, 0.1062, 0.8924], ["Hf", 0.0324, 0.7163, 0.7842], ["O", 0.7511, 0.8982, 0.7727], ["O", 0.0789, 0.9145, 0.5804], ["O", 0.5515, 0.419, 0.6753], ["O", 0.1311, 0.1292, 0.4392], ["O", 0.5056, 0.0485, 0.4639], ["O", 0.4564, 0.4922, 0.4664], ["O", 0.8771, 0.6151, 0.5842], ["O", 0.9665, 0.5128, 0.9012], ["O", 0.2531, 0.5091, 0.5174], ["O", 0.1783, 0.5688, 0.9598], ["O", 0.5397, 0.2992, 0.606], ["O", 0.1086, 0.7708, 0.8777], ["Ta", 0.961, 0.7876, 0.5806], ["O", 0.8303, 0.8765, 0.5597], ["O", 0.9874, 0.2705, 0.6796], ["O", 0.2106, 0.3241, 0.71], ["O", 0.2103, 0.7233, 0.4686], ["O", 0.2941, 0.2982, 0.4681], ["O", 0.8777, 0.6138, 0.7833], ["O", 0.0232, 0.4531, 0.5399], ["Ta", 0.8516, 0.8895, 0.4998], ["O", 0.3378, 0.2521, 0.6489], ["O", 0.1364, 0.3159, 0.7962], ["Ta", 0.4115, 0.2458, 0.7982], ["O", 0.7245, 0.3559, 0.878], ["O", 0.2088, 0.5342, 0.8794], ["O", 0.047, 0.7632, 0.7269], ["O", 0.956, 0.8616, 0.8193], ["O", 0.3335, 0.2689, 0.5546], ["O", 0.7306, 0.0059, 0.504], ["Ta", 0.7515, 0.5343, 0.7588], ["O", 0.6269, 0.602, 0.9034], ["O", 0.5021, 0.7583, 0.9531], ["O", 0.0331, 0.0729, 0.82], ["O", 0.1127, 0.87, 0.6569], ["O", 0.8343, 0.1759, 0.913], ["O", 0.1128, 0.16, 0.6072], ["O", 0.4722, 0.4818, 0.5577], ["Ta", 0.3948, 0.3854, 0.6936], ["O", 0.72, 0.2093, 0.4643], ["O", 0.6248, 0.591, 0.9885], ["O", 0.4663, 0.422, 0.8846], ["O", 0.3247, 0.5116, 0.7265], ["O", 0.2689, 0.9207, 0.7292], ["O", 0.3675, 0.8778, 0.4351], ["O", 0.7753, 0.4371, 0.9498], ["O", 0.4453, 0.8952, 0.8901], ["Ta", 0.1071, 0.9195, 0.7127], ["O", 0.3582, 0.1976, 0.9363], ["O", 0.7798, 0.7813, 0.4632], ["O", 0.0761, 0.2952, 0.8936], ["O", 0.1258, 0.4001, 0.6247], ["O", 0.1034, 0.655, 0.5776], ["O", 0.5262, 0.2854, 0.5037], ["Ta", 0.0866, 0.6213, 0.9147], ["O", 0.151, 0.0581, 0.8833], ["Ta", 0.3589, 0.5173, 0.8559], ["Ta", 0.1952, 0.4463, 0.7614], ["Ta", 0.1564, 0.2551, 0.6585], ["O", 0.4413, 0.3004, 0.7422], ["O", 0.6268, 0.7653, 0.8373], ["Ta", 0.5999, 0.1353, 0.5007], ["O", 0.2954, 0.2154, 0.8469], ["O", 0.3659, 0.4937, 0.6385], ["O", 0.1538, 0.5838, 0.7924], ["O", 0.6394, 0.6007, 0.6226], ["O", 0.9776, 0.9958, 0.743], ["O", 0.8148, 0.5906, 0.697], ["O", 0.7672, 0.0758, 0.8426], ["Hf", 0.1125, 0.6173, 0.5058], ["Ta", 0.1666, 0.005, 0.6209], ["O", 0.4221, 0.7674, 0.7798], ["Ta", 0.5954, 0.806, 0.7854], ["Ta", 0.7552, 0.2538, 0.8214], ["O", 0.9682, 0.3133, 0.9642], ["O", 0.046, 0.4843, 0.7285], ["O", 0.3298, 0.0297, 0.6073], ["O", 0.354, 0.4032, 0.9778]]}, "structure_after_r2scan": {"lattice_angstrom": [[10.99, 0.0, 0.0], [0.0, 10.99, 0.0], [0.0, 0.0, 32.51]], "sites_fractional": [["Si", 0.026, 0.0291, 0.4238], ["Si", 0.2323, 0.2287, 0.4263], ["Si", 0.9696, 0.4774, 0.4226], ["Si", 0.2709, 0.7696, 0.4237], ["Si", 0.4654, 0.9785, 0.4195], ["Si", 0.7728, 0.2704, 0.4225], ["Si", 0.5156, 0.5254, 0.4235], ["Si", 0.723, 0.7209, 0.4205], ["Ge", 0.1226, 0.3723, 0.3844], ["Si", 0.369, 0.1282, 0.3807], ["Ge", 0.12, 0.872, 0.3838], ["Si", 0.3761, 0.6295, 0.3815], ["Ge", 0.6176, 0.3712, 0.3841], ["Si", 0.8813, 0.1304, 0.3818], ["Ge", 0.6205, 0.8741, 0.3822], ["Si", 0.8723, 0.6228, 0.3807], ["Si", 0.0021, 0.251, 0.3379], ["Ge", 0.2468, 0.9984, 0.338], ["Si", 0.9972, 0.7485, 0.339], ["Ge", 0.2498, 0.5001, 0.3396], ["Si", 0.4976, 0.2484, 0.3387], ["Ge", 0.7527, 0.0021, 0.3395], ["Si", 0.4985, 0.7494, 0.3374], ["Ge", 0.7458, 0.4968, 0.3381], ["Si", 0.1236, 0.1264, 0.2958], ["Si", 0.3764, 0.3736, 0.2958], ["Si", 0.1236, 0.6264, 0.2958], ["Si", 0.3764, 0.8736, 0.2958], ["Si", 0.6236, 0.1264, 0.2958], ["Si", 0.8764, 0.3736, 0.2958], ["Si", 0.6236, 0.6264, 0.2958], ["Si", 0.8764, 0.8736, 0.2958], ["Si", 0.9986, 0.0014, 0.2545], ["Si", 0.2514, 0.2486, 0.2545], ["Si", 0.9986, 0.5014, 0.2545], ["Si", 0.2514, 0.7486, 0.2545], ["Si", 0.4986, 0.0014, 0.2545], ["Si", 0.7514, 0.2486, 0.2545], ["Si", 0.4986, 0.5014, 0.2545], ["Si", 0.7514, 0.7486, 0.2545], ["Ge", 0.1236, 0.3736, 0.2122], ["Si", 0.3764, 0.1264, 0.2122], ["Ge", 0.1236, 0.8736, 0.2122], ["Si", 0.3764, 0.6264, 0.2122], ["Ge", 0.6236, 0.3736, 0.2122], ["Si", 0.8764, 0.1264, 0.2122], ["Ge", 0.6236, 0.8736, 0.2122], ["Si", 0.8764, 0.6264, 0.2122], ["Si", 0.9986, 0.2486, 0.169], ["Ge", 0.2514, 0.0014, 0.169], ["Si", 0.9986, 0.7486, 0.169], ["Ge", 0.2514, 0.5014, 0.169], ["Si", 0.4986, 0.2486, 0.169], ["Ge", 0.7514, 0.0014, 0.169], ["Si", 0.4986, 0.7486, 0.169], ["Ge", 0.7514, 0.5014, 0.169], ["Si", 0.1236, 0.1264, 0.1268], ["Si", 0.3764, 0.3736, 0.1268], ["Si", 0.1236, 0.6264, 0.1268], ["Si", 0.3764, 0.8736, 0.1268], ["Si", 0.6236, 0.1264, 0.1268], ["Si", 0.8764, 0.3736, 0.1268], ["Si", 0.6236, 0.6264, 0.1268], ["Si", 0.8764, 0.8736, 0.1268], ["Si", 0.0015, 0.9981, 0.0851], ["Si", 0.2565, 0.2479, 0.0844], ["Si", 0.997, 0.5034, 0.0852], ["Si", 0.2497, 0.7509, 0.0839], ["Si", 0.4959, 0.0052, 0.0817], ["Si", 0.7504, 0.2509, 0.0869], ["Si", 0.5039, 0.4961, 0.085], ["Si", 0.7517, 0.7456, 0.0856], ["Ge", 0.1176, 0.3683, 0.0456], ["Si", 0.3849, 0.1448, 0.035], ["Ge", 0.1192, 0.8694, 0.0392], ["Si", 0.3783, 0.626, 0.0435], ["Ge", 0.6026, 0.34, 0.0429], ["Si", 0.878, 0.1301, 0.0458], ["Ge", 0.6164, 0.8608, 0.043], ["Si", 0.8769, 0.626, 0.0404], ["Si", 0.0205, 0.2256, 0.0022], ["Ge", 0.2334, 0.0204, 0.9993], ["Si", 0.962, 0.7798, 0.9972], ["Ge", 0.248, 0.4947, 0.0048], ["Si", 0.4178, 0.2704, 0.9726], ["Ge", 0.7585, 0.9888, 0.008], ["Si", 0.5305, 0.7038, 0.9996], ["Ge", 0.7362, 0.4837, 0.0073], ["O", 0.6882, 0.878, 0.9034], ["O", 0.162, 0.0602, 0.6853], ["O", 0.5246, 0.9576, 0.7813], ["Ta", 0.8667, 0.0049, 0.7923], ["Hf", 0.3455, 0.0461, 0.9022], ["Ta", 0.4226, 0.1659, 0.5908], ["O", 0.9879, 0.7537, 0.5179], ["O", 0.9091, 0.2883, 0.8451], ["Ta", 0.6949, 0.0502, 0.9063], ["O", 0.0227, 0.5358, 0.4648], ["O", 0.7185, 0.4088, 0.7938], ["O", 0.4251, 0.6624, 0.8636], ["Ta", 0.0187, 0.4776, 0.5953], ["Ta", 0.6182, 0.4314, 0.9166], ["O", 0.8175, 0.1693, 0.7756], ["O", 0.5661, 0.2279, 0.8174], ["O", 0.8673, 0.3773, 0.437], ["Ta", 0.9358, 0.3888, 0.692], ["O", 0.7932, 0.3814, 0.7205], ["O", 0.0023, 0.7291, 0.952], ["O", 0.113, 0.1255, 0.9839], ["O", 0.2892, 0.9434, 0.8389], ["O", 0.3435, 0.1015, 0.7785], ["O", 0.1556, 0.8579, 0.7888], ["Ta", 0.3799, 0.3857, 0.5081], ["O", 0.533, 0.0898, 0.5556], ["O", 0.8774, 0.4573, 0.6392], ["Ta", 0.1145, 0.9184, 0.8474], ["Ta", 0.3531, 0.9204, 0.7833], ["Ta", 0.8977, 0.3298, 0.9121], ["O", 0.3436, 0.4214, 0.8034], ["O", 0.966, 0.9729, 0.467], ["O", 0.5501, 0.3165, 0.9542], ["O", 0.286, 0.9625, 0.9512], ["O", 0.6246, 0.6204, 0.4365], ["O", 0.8738, 0.7656, 0.6326], ["Ta", 0.5045, 0.4615, 0.6136], ["Ta", 0.7892, 0.6172, 0.6392], ["Ta", 0.5508, 0.767, 0.8975], ["O", 0.8667, 0.8863, 0.9851], ["O", 0.6828, 0.0504, 0.964], ["O", 0.6265, 0.6452, 0.7563], ["Ta", 0.1123, 0.2126, 0.848], ["O", 0.5444, 0.101, 0.8936], ["Hf", 0.0218, 0.7113, 0.7875], ["O", 0.7528, 0.892, 0.7733], ["O", 0.0891, 0.8842, 0.5869], ["O", 0.5445, 0.4166, 0.6764], ["O", 0.1317, 0.1237, 0.4394], ["O", 0.5116, 0.0414, 0.4632], ["O", 0.4523, 0.4842, 0.4669], ["O", 0.8783, 0.5965, 0.584], ["O", 0.9622, 0.5103, 0.9036], ["O", 0.2433, 0.4876, 0.5173], ["O", 0.1711, 0.5624, 0.9609], ["O", 0.5323, 0.2879, 0.6086], ["O", 0.1069, 0.7675, 0.8757], ["Ta", 0.9644, 0.765, 0.5788], ["O", 0.8411, 0.8659, 0.5591], ["O", 0.9842, 0.2306, 0.6901], ["O", 0.2074, 0.3063, 0.7166], ["O", 0.2213, 0.716, 0.4675], ["O", 0.2941, 0.2847, 0.4678], ["O", 0.8726, 0.6075, 0.7818], ["O", 0.0032, 0.3786, 0.5549], ["Ta", 0.8553, 0.885, 0.4993], ["O", 0.3294, 0.2445, 0.6532], ["O", 0.1281, 0.3172, 0.799], ["Ta", 0.4096, 0.2444, 0.799], ["O", 0.7164, 0.3517, 0.8777], ["O", 0.2062, 0.5331, 0.8804], ["O", 0.0376, 0.7496, 0.73], ["O", 0.9508, 0.8601, 0.8216], ["O", 0.3325, 0.2516, 0.5553], ["O", 0.7356, 0.0027, 0.5065], ["Ta", 0.751, 0.5298, 0.7539], ["O", 0.6194, 0.5962, 0.9051], ["O", 0.4993, 0.7569, 0.9543], ["O", 0.0278, 0.0723, 0.8225], ["O", 0.1266, 0.8522, 0.6649], ["O", 0.8293, 0.1738, 0.914], ["O", 0.1102, 0.135, 0.6156], ["O", 0.4631, 0.4678, 0.5579], ["Ta", 0.3901, 0.3778, 0.6944], ["O", 0.7212, 0.2047, 0.464], ["O", 0.6188, 0.588, 0.9897], ["O", 0.4582, 0.42, 0.885], ["O", 0.3137, 0.5035, 0.726], ["O", 0.2867, 0.9048, 0.7294], ["O", 0.3684, 0.8771, 0.4358], ["O", 0.769, 0.4308, 0.9504], ["O", 0.4426, 0.8906, 0.8909], ["Ta", 0.1146, 0.903, 0.7214], ["O", 0.3547, 0.1923, 0.9369], ["O", 0.7783, 0.7779, 0.4642], ["O", 0.0711, 0.291, 0.8956], ["O", 0.0932, 0.3865, 0.6417], ["O", 0.0983, 0.6227, 0.5729], ["O", 0.5247, 0.2756, 0.5047], ["Ta", 0.0835, 0.6185, 0.9161], ["O", 0.1503, 0.0537, 0.8842], ["Ta", 0.3544, 0.5163, 0.8556], ["Ta", 0.1859, 0.4424, 0.7623], ["Ta", 0.1549, 0.2279, 0.6669], ["O", 0.4426, 0.2958, 0.7428], ["O", 0.6288, 0.7621, 0.8387], ["Ta", 0.6056, 0.1277, 0.4995], ["O", 0.2913, 0.2137, 0.8473], ["O", 0.3578, 0.483, 0.6381], ["O", 0.1476, 0.5824, 0.7932], ["O", 0.6302, 0.5918, 0.6208], ["O", 0.9807, 0.9905, 0.7458], ["O", 0.7949, 0.6012, 0.6962], ["O", 0.7672, 0.0725, 0.8428], ["Hf", 0.1243, 0.6166, 0.5041], ["Ta", 0.1728, 0.9807, 0.6269], ["O", 0.4232, 0.761, 0.7852], ["Ta", 0.5981, 0.7981, 0.7865], ["Ta", 0.754, 0.2534, 0.8215], ["O", 0.9634, 0.3089, 0.9656], ["O", 0.0385, 0.4701, 0.7285], ["O", 0.3336, 0.0165, 0.6118], ["O", 0.3483, 0.3987, 0.9778]]}, "definitions": "The barrier for holes is the channel's valence edge less the insulator's, and that for electrons is the insulator's conduction edge less the channel's. By our own rule, the glass's valence edge passes over one filled level for every 20 anions, which in oxides usually puts it 0.2 to 0.7 eV under the highest, and with nitrogen can put it further. Its conduction edge passes over up to as many empty levels that are spread over fewer than ten atoms.", "run_times": ["r²SCAN and HSE06 on the channel's crystal in our DFT code (8 atoms): 120 s on 16 vCPUs (Intel Xeon).", "melt, quench and vibrations of the glass with PET-MAD, 6 runs (100 atoms): 1,590 to 1,985 s each on 4 vCPUs (AMD EPYC).", "r²SCAN relaxation of the glass in our DFT code, 6 runs (100 atoms): 165 to 435 s each on 16 vCPUs (AMD EPYC, Intel Xeon).", "levels of the glass in our DFT code, once with HSE06 and twice with dielectric-dependent PBE0, 6 runs (100 atoms): 236 to 501 s each on 16 vCPUs (AMD EPYC).", "melt and quench of the insulator on the channel with PET-MAD, 10 runs (211 atoms): 512 to 1,858 s each on 16 vCPUs (AMD EPYC, Intel Xeon).", "r²SCAN relaxation of the stack in our DFT code, 10 runs (211 atoms): 133 to 450 s each on 16 vCPUs (AMD EPYC, Intel Xeon)."]}